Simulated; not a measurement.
{"formula": "Sr2Bi2O5", "space_group": "P2_1/c", "property": "band gap under pressure", "method": {"name": "r²SCAN, from cells of slightly less and more volume with the shape and atoms relaxed, at 0 K", "program": "dft", "known_error": "In our tests of r²SCAN on nine mostly stiff crystals without moments, the gap's dE/d ln V was on average 1.0 eV from the measured one and its dE/dP 7 meV per GPa, though a soft crystal's error per GPa can be many times that."}, "notes": ["The slopes leave out spin–orbit coupling, which can change them.", "The remaining notes are on the crystal's structure and ground state.", "With spin–orbit coupling a gap in r²SCAN is usually too narrow, so it needn't be nearer the real one than the gap without."], "caution": "Some of these results are doubtful; see the notes after them.", "structure": {"cell": {"a": 7.175, "b": 7.034, "c": 6.306, "beta": 103.94}, "sites": [["Sr", "4e", 0.3773, 0.0754, 0.2117], ["Bi", "4e", 0.1217, 0.6197, 0.2318], ["O", "2a", 0, 0, 0], ["O", "4e", 0.3064, 0.7007, 0.9542], ["O", "4e", 0.3214, 0.097, 0.7995]], "relaxed_in": "r²SCAN", "starting_structure": "a guess, made by putting other elements into another crystal's structure, and relaxing or resizing it with learned potentials"}, "values": {"gap_slope_with_pressure_meV_per_GPa": -36.8, "gap_slope_with_log_volume_eV": 1.94, "least_direct_gap_slope_with_log_volume_eV": 0.8, "hydrostatic_bulk_modulus_GPa": 52.7}, "ground_state": {"method": "r²SCAN", "program": "dft", "energy_above_hull_meV_per_atom": 16, "band_gap_eV": 2.52, "band_gap_with_spin_orbit_eV": 2.36, "magnetic_order": "none"}, "notes_on_the_results": {"notes": ["With 2% less and more volume (steps of 0.02 in ln V), and the shape and atoms relaxed, the pressure changes by +1.13 and −0.98 GPa, which is a bulk modulus of 52.7 GPa. Each 1% of volume changes a by 0.45%, b by 0.12% and c by 0.31%, and the angles too.", "The r²SCAN gap changes by −35 meV when squeezed and by +42 meV when stretched, so dE/d ln V is 1.94 eV and dE/dP is −36.8 meV per GPa.", "The least direct gap changes by −13 meV when squeezed and by +19 meV when stretched, so its dE/d ln V is 0.80 eV and its dE/dP is −15.2 meV per GPa.", "A slope of under 1 eV in the volume is within the method's error, so even its sign is unsure.", "The remaining notes are on the crystal's structure and ground state.", "The crystal lies 16 meV per atom above another structure of this formula, one from the Materials Project in space group Pnma.", "Without spin–orbit coupling, a wide gap in r²SCAN of an oxide of Bi is typically within about 10% of the measured edge of absorption."]}, "run_times": {"this_property": ["r²SCAN relaxation in a fixed cell, 9 runs (18 atoms, 126 k-points): from 11 s (1 step) to 32 s (6 steps) on 16 vCPUs (AMD EPYC), summing to 3.6 min.", "r²SCAN single point with band energies, 3 runs (18 atoms, 36 k-points): from 10 s (bands at 50 k-points) to 11 s (bands at 55 k-points) on 16 vCPUs (AMD EPYC), summing to 32 s.", "Together these used 67 vCPU-minutes."]}}